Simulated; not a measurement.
{"formula": "Ni3Sb2Te2", "space_group": "C2/m", "property": "plasma frequency and Fermi velocity", "method": {"name": "r²SCAN", "program": "The DFT code and BoltzTraP2 26.3.1", "known_error": "In our tests on 28 metals, its plasma frequencies missed the measured ones by 13% in the median and were mostly too high, most of all in the magnets Fe and FeSn, at 1.7 and 2.6 times the measured."}, "notes": ["BoltzTraP2 interpolated the bands from 1180 irreducible k-points. The sums over the Fermi surface are at 300 K, without spin–orbit coupling. The plasma frequency is Drude's, unscreened. All electrons are taken to have one mean free path λ, which isn't calculated. Correlations that make electrons heavier are left out."], "structure": {"cell": {"a": 12.256, "b": 3.952, "c": 6.72, "beta": 122.25}, "sites": [["Ni", "2a", 0, 0, 0], ["Ni", "4i", 0.2565, 0, 0.2686], ["Sb", "4i", 0.3646, 0, 0.025], ["Te", "4i", 0.1218, 0, 0.4633]], "relaxed_in": "r²SCAN", "starting_structure": "a calculated one from the Alexandria database"}, "values": {"plasma_frequency_eV": 4.51, "rms_fermi_velocity_1e5_m_per_s": 5.35, "resistivity_times_mean_free_path_1e-16_ohm_m2": 14.0, "lowest_plasma_frequency_eV": 3.13, "highest_plasma_frequency_eV": 5.2, "resistivity_times_mean_free_path_along_best_axis_1e-16_ohm_m2": 10.8, "resistivity_times_mean_free_path_along_worst_axis_1e-16_ohm_m2": 25.6}, "ground_state": {"method": "r²SCAN", "program": "dft", "energy_above_hull_meV_per_atom": 61, "magnetic_order": "none"}, "notes_on_the_results": {"notes": ["The plasma frequency is 5.20 eV at 8° from [10−1], 4.94 along b and 3.13 at 28° from the normal to the ab plane, with a root mean square of 4.51. On their own k-mesh, these sums have 0.54 states per eV and atom at the Fermi level.", "The resistivity times λ is 10.8 × 10⁻¹⁶ Ω m² at 8° from [10−1], 12.2 along b and 25.6 at 28° from the normal to the ab plane, with a harmonic mean of 14.0."]}, "run_times": {"this_property": ["r²SCAN single point with band energies, 5 runs (7 atoms, 320 k-points): from 14 s (bands at 152 k-points) to 34 s (bands at 1,180 k-points) on 16 vCPUs (Intel Xeon), summing to 1.8 min.", "BoltzTraP2, band interpolation and Boltzmann transport, 3 runs (7 atoms, 6 bands): from 6 s (152 irreducible k-points) to 9 s (1,180 irreducible k-points) on 4 vCPUs (Intel Xeon), summing to 23 s.", "Together these used 30 vCPU-minutes."]}}